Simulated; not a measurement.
{"formula": "Ca4Pt", "space_group": "Cmce", "property": "plasma frequency and Fermi velocity", "method": {"name": "r²SCAN+rVV10", "program": "The DFT code and BoltzTraP2 26.3.1", "known_error": "In our tests on 28 metals, its plasma frequencies missed the measured ones by 13% in the median and were mostly too high, most of all in the magnets Fe and FeSn, at 1.7 and 2.6 times the measured."}, "notes": ["BoltzTraP2 interpolated the bands from 744 irreducible k-points. The sums over the Fermi surface are at 300 K, without spin–orbit coupling. The plasma frequency is Drude's, unscreened. All electrons are taken to have one mean free path λ, which isn't calculated. Correlations that make electrons heavier are left out."], "values": {"plasma_frequency_eV": 2.55, "rms_fermi_velocity_1e5_m_per_s": 3.84, "resistivity_times_mean_free_path_1e-16_ohm_m2": 30.9, "lowest_plasma_frequency_eV": 2.45, "highest_plasma_frequency_eV": 2.66, "resistivity_times_mean_free_path_along_best_axis_1e-16_ohm_m2": 28.3, "resistivity_times_mean_free_path_along_worst_axis_1e-16_ohm_m2": 34.2}, "structure": {"cell": {"a": 7.936, "b": 13.825, "c": 6.592}, "sites": [["Ca", "8e", 0.25, 0.0825, 0.25], ["Ca", "8f", 0, 0.1658, 0.7594], ["Pt", "4a", 0, 0, 0]], "relaxed_in": "r²SCAN+rVV10", "starting_structure": "a calculated one from the Alexandria database"}, "ground_state": {"method": "r²SCAN+rVV10", "program": "dft", "energy_above_hull_meV_per_atom": 36, "magnetic_order": "none"}, "notes_on_the_results": {"notes": ["The plasma frequency is 2.66 eV along c, 2.53 along a and 2.45 along b, with a root mean square of 2.55. On their own k-mesh, these sums have 0.61 states per eV and atom at the Fermi level.", "The resistivity times λ is 28.3 × 10⁻¹⁶ Ω m² along c, 30.7 along a and 34.2 along b, with a harmonic mean of 30.9."]}, "run_times": {"this_property": ["r²SCAN+rVV10 single point with band energies, 7 runs (10 atoms, 120 k-points): from 9 s (bands at 45 k-points) to 33 s (bands at 744 k-points) on 16 vCPUs (AMD EPYC), summing to 2.1 min.", "BoltzTraP2, band interpolation and Boltzmann transport, 4 runs (10 atoms, 10 bands): from 3 s (45 irreducible k-points) to 6 s (744 irreducible k-points) on 4 vCPUs (AMD EPYC), summing to 15 s.", "Together these used 35 vCPU-minutes."]}}